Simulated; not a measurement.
{"formula": "MgCoIrAl", "space_group": "F-43m", "property": "altermagnetism and spin splitting", "method": {"name": "r²SCAN", "program": "dft", "known_error": "Its classing of a given order agreed with a second analysis for all 137 antiferromagnets in our tests, so it is as sure as the calculated order and structure."}, "notes": ["In the calculated order, spins are opposed in half of the Co–Co pairs at 4.24 Å and in all at 6.00 Å. The real crystal's pattern can be another.", "The values leave out spin–orbit coupling.", "The remaining notes are on the crystal's structure and ground state.", "r²SCAN puts the magnetic metals Cr, Fe and Co too low in energy beside many of their compounds, so one that has been made can seem unstable, most of all where that element is among its competing phases.", "r²SCAN can give a metal moments that are too large, or that the real one lacks, and can choose the wrong order."], "structure": {"cell": {"a": 5.995}, "sites": [["Mg", "4a", 0, 0, 0], ["Co", "4c", 0.25, 0.25, 0.25], ["Ir", "4d", 0.75, 0.75, 0.75], ["Al", "4b", 0.5, 0.5, 0.5]], "relaxed_in": "r²SCAN", "starting_structure": "a calculated one from the Open Quantum Materials Database"}, "values": {"is_altermagnet": false, "largest_spin_moment_within_a_sphere_μB": 1.28}, "ground_state": {"method": "r²SCAN", "program": "dft", "energy_above_hull_meV_per_atom": 88, "magnetic_order": "antiferromagnetic"}, "notes_on_the_results": {"notes": ["It isn't an altermagnet, since a translation takes one spin's atoms to the other's, which makes the two spins' bands the same at every k-point. None of the orders that were searched is one."]}}